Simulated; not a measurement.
{"series": "Wet etching of GeH(SiH₃)(OH)–H, with 3 further water molecules", "what_changes": "the etchant", "about": "These values are gathered from the members' own records, and the series may have further members that aren't given here. A pair of members is compared in the methods that have both. The methods disagree on it if two put it in opposite orders, each by more than any stated margin, and it's otherwise too close to tell if one is within that margin. Signs are counted likewise. A percentage is null where the mean size is within the margin. Agreement between methods doesn't show that they're right.", "quantities": [{"quantity": "the free-energy barrier at 25 °C, in kJ/mol, as the largest rise from the separate reactants, their complex or an intermediate", "methods_and_checks": ["Each cluster is a free molecule, whose name gives the bond that breaks after a dash, or as atoms 1 and 2 of its SMILES, and one step's rate isn't a film's etch rate. The functionals' values are def2-TZVPD single points by PySCF 2.15.1, in SMD water unless another continuum is named, on B3LYP-D4's structures, which a learned potential proposed, and with B3LYP-D4's vibrations. Any CCSD(T) is Psi4 1.11's DLPNO, with MP2's correction to the basis limit and ωB97M-V's solvation. The separate reactants are the cluster alone, and the etchant with its waters, each at 1 mol/L but for water, which is pure. Every method's barrier is along the path whose top is the lowest found by ωB97M-V, though it may start from a minimum beside that path, and every method's highest free energy is on that same path, which needn't be the lowest by the other methods. These calculations missed their check against measurements. ωB97M-V's barriers are 13 kJ/mol (17%) off on average for molecules in water, and order 49 of 53 clearly different pairs rightly, but its differences are about as far off as the measured ones are large. Against films' etch rates it's 27 kJ/mol (30%) off for Si, Ge and their compounds, and 44 (54%) too low for metals' oxides. It orders only 24 of 35 clear pairs of films rightly, and wrongly makes nitride faster than silica in dilute HF, and Ge slower than Si in H₂O₂.", {"for": ["OH⁻"], "about": "Water's own path also runs in such a bath, so a barrier above water's doesn't mean that this etchant slows the step."}, {"for": ["H₂O₂, as an oxidant", "HO₂⁻, as an oxidant", "peracetic acid, as an oxidant"], "about": "In our oxidations by peroxides, ωB97M-V is on average 14 kJ/mol (about 12% of the barrier) above CCSD(T) at 100 highest saddles whose O–O is over 1.7 Å, by up to 49, but on average level with it at 292 shorter ones. So a barrier with a long O–O is probably too high, and its choice between two mechanisms with unlike O–O lengths is unreliable."}, {"for": ["H₂O₂, as an oxidant", "HO₂⁻, as an oxidant", "peracetic acid, as an oxidant"], "about": "The products' complex is the lowest oxidised form that was found, which may lie further steps beyond the last saddle."}], "members": [{"member": "water", "note": "Direct.", "ωB97M-V": 161.7, "PBE0-D3(BJ)": 148.3, "r²SCAN-D4": 134.6, "LC-ωPBE-D3(BJ)": 162.6, "CCSD(T)": 181.5, "ωB97M-V in C-PCM": 170.7}, {"member": "OH⁻", "note": "Associative. Its record lists a doubt.", "ωB97M-V": 95.5, "PBE0-D3(BJ)": 95.6, "r²SCAN-D4": 88.8, "LC-ωPBE-D3(BJ)": 103.9, "CCSD(T)": 108.2, "ωB97M-V in C-PCM": 90.8}, {"member": "HF", "note": "Associative.", "ωB97M-V": 128.1, "PBE0-D3(BJ)": 118.5, "r²SCAN-D4": 105.4, "LC-ωPBE-D3(BJ)": 130.8, "CCSD(T)": 147.9, "ωB97M-V in C-PCM": 132.2}, {"member": "F⁻", "note": "Associative. Its record lists a doubt.", "ωB97M-V": 148.7, "PBE0-D3(BJ)": 145.5, "LC-ωPBE-D3(BJ)": 158.9, "CCSD(T)": 165.1, "ωB97M-V in C-PCM": 143.2}, {"member": "HF₂⁻", "note": "Associative.", "ωB97M-V": 125.1, "PBE0-D3(BJ)": 120.4, "r²SCAN-D4": 103.9, "LC-ωPBE-D3(BJ)": 134.2, "CCSD(T)": 145.4, "ωB97M-V in C-PCM": 122.8}, {"member": "H₂O₂, as an oxidant", "note": "Oxidation in one step. Its record lists a doubt.", "ωB97M-V": 162.2, "PBE0-D3(BJ)": 126.4, "r²SCAN-D4": 82.9, "LC-ωPBE-D3(BJ)": 186.9, "ωB97M-V in C-PCM": 162.4}, {"member": "HO₂⁻, as an oxidant", "note": "Oxidation in several steps.", "ωB97M-V": 127.0, "PBE0-D3(BJ)": 113.0, "r²SCAN-D4": 80.4, "LC-ωPBE-D3(BJ)": 153.9, "CCSD(T)": 121.3, "ωB97M-V in C-PCM": 125.0}, {"member": "peracetic acid, as an oxidant", "note": "Oxidation in one step. Its record lists a doubt.", "ωB97M-V": 124.1, "PBE0-D3(BJ)": 92.4, "r²SCAN-D4": 57.2, "LC-ωPBE-D3(BJ)": 144.2, "ωB97M-V in C-PCM": 128.3}]}, {"quantity": "the path's highest free energy above the separate reactants at 25 °C, in kJ/mol", "methods_and_checks": ["Each cluster is a free molecule, whose name gives the bond that breaks after a dash, or as atoms 1 and 2 of its SMILES, and one step's rate isn't a film's etch rate. The functionals' values are def2-TZVPD single points by PySCF 2.15.1, in SMD water unless another continuum is named, on B3LYP-D4's structures, which a learned potential proposed, and with B3LYP-D4's vibrations. Any CCSD(T) is Psi4 1.11's DLPNO, with MP2's correction to the basis limit and ωB97M-V's solvation. The separate reactants are the cluster alone, and the etchant with its waters, each at 1 mol/L but for water, which is pure. Every method's barrier is along the path whose top is the lowest found by ωB97M-V, though it may start from a minimum beside that path, and every method's highest free energy is on that same path, which needn't be the lowest by the other methods. These calculations missed their check against measurements. ωB97M-V's barriers are 13 kJ/mol (17%) off on average for molecules in water, and order 49 of 53 clearly different pairs rightly, but its differences are about as far off as the measured ones are large. Against films' etch rates it's 27 kJ/mol (30%) off for Si, Ge and their compounds, and 44 (54%) too low for metals' oxides. It orders only 24 of 35 clear pairs of films rightly, and wrongly makes nitride faster than silica in dilute HF, and Ge slower than Si in H₂O₂.", {"for": ["OH⁻"], "about": "Water's own path also runs in such a bath, so a barrier above water's doesn't mean that this etchant slows the step."}, {"for": ["H₂O₂, as an oxidant", "HO₂⁻, as an oxidant", "peracetic acid, as an oxidant"], "about": "In our oxidations by peroxides, ωB97M-V is on average 14 kJ/mol (about 12% of the barrier) above CCSD(T) at 100 highest saddles whose O–O is over 1.7 Å, by up to 49, but on average level with it at 292 shorter ones. So a barrier with a long O–O is probably too high, and its choice between two mechanisms with unlike O–O lengths is unreliable."}, {"for": ["H₂O₂, as an oxidant", "HO₂⁻, as an oxidant", "peracetic acid, as an oxidant"], "about": "The products' complex is the lowest oxidised form that was found, which may lie further steps beyond the last saddle."}], "members": [{"member": "water", "ωB97M-V": 161.7, "PBE0-D3(BJ)": 148.3, "r²SCAN-D4": 134.6, "LC-ωPBE-D3(BJ)": 162.6, "CCSD(T)": 181.5, "ωB97M-V in C-PCM": 170.7}, {"member": "OH⁻", "ωB97M-V": 95.5, "PBE0-D3(BJ)": 95.6, "r²SCAN-D4": 88.8, "LC-ωPBE-D3(BJ)": 103.9, "CCSD(T)": 108.2, "ωB97M-V in C-PCM": 90.8}, {"member": "HF", "ωB97M-V": 128.1, "PBE0-D3(BJ)": 118.5, "r²SCAN-D4": 105.4, "LC-ωPBE-D3(BJ)": 130.8, "CCSD(T)": 147.9, "ωB97M-V in C-PCM": 132.2}, {"member": "F⁻", "ωB97M-V": 148.7, "PBE0-D3(BJ)": 145.5, "LC-ωPBE-D3(BJ)": 158.9, "CCSD(T)": 165.1, "ωB97M-V in C-PCM": 143.2}, {"member": "HF₂⁻", "ωB97M-V": 125.1, "PBE0-D3(BJ)": 120.4, "r²SCAN-D4": 103.9, "LC-ωPBE-D3(BJ)": 134.2, "CCSD(T)": 145.4, "ωB97M-V in C-PCM": 122.8}, {"member": "H₂O₂, as an oxidant", "ωB97M-V": 162.2, "PBE0-D3(BJ)": 126.4, "r²SCAN-D4": 82.9, "LC-ωPBE-D3(BJ)": 186.9, "ωB97M-V in C-PCM": 162.4}, {"member": "HO₂⁻, as an oxidant", "ωB97M-V": 127.0, "PBE0-D3(BJ)": 113.0, "r²SCAN-D4": 80.4, "LC-ωPBE-D3(BJ)": 153.9, "CCSD(T)": 121.3, "ωB97M-V in C-PCM": 125.0}, {"member": "peracetic acid, as an oxidant", "ωB97M-V": 124.1, "PBE0-D3(BJ)": 92.4, "r²SCAN-D4": 57.2, "LC-ωPBE-D3(BJ)": 144.2, "ωB97M-V in C-PCM": 128.3}]}, {"quantity": "the free energy of the whole reaction with the neutral reagent, between separate molecules with no explicit water at 25 °C, in kJ/mol", "methods_and_checks": ["Each cluster is a free molecule, whose name gives the bond that breaks after a dash, or as atoms 1 and 2 of its SMILES, and one step's rate isn't a film's etch rate. The functionals' values are def2-TZVPD single points by PySCF 2.15.1, in SMD water unless another continuum is named, on B3LYP-D4's structures, which a learned potential proposed, and with B3LYP-D4's vibrations. Any CCSD(T) is Psi4 1.11's DLPNO, with MP2's correction to the basis limit and ωB97M-V's solvation. The separate reactants are the cluster alone, and the etchant with its waters, each at 1 mol/L but for water, which is pure.", "Against eight measured equilibria, ωB97M-V's net reactions are 28 kJ/mol (109%) too favourable for the four in which HF replaces a borate's OH, and 6 (47%) off on average for the rest.", {"for": ["HF"], "about": "Against the NBS tables (Wagman et al., J. Phys. Chem. Ref. Data 11, Suppl. 2, 1982), ωB97M-V in SMD hydrates a lone HF 14 kJ/mol (43%) too weakly, and a water 4 kJ/mol (16%) too strongly, which by itself makes the side with HF too high."}], "members": [{"member": "water", "ωB97M-V": -17.8, "PBE0-D3(BJ)": -11.5, "r²SCAN-D4": -22.9, "LC-ωPBE-D3(BJ)": -13.7, "CCSD(T)": -15.1, "ωB97M-V in C-PCM": -22.2}, {"member": "HF", "ωB97M-V": -51.6, "PBE0-D3(BJ)": -43.9, "r²SCAN-D4": -58.6, "LC-ωPBE-D3(BJ)": -46.9, "CCSD(T)": -44.7, "ωB97M-V in C-PCM": -53.5}, {"member": "H₂O₂, as an oxidant", "ωB97M-V": -375.3, "PBE0-D3(BJ)": -369.8, "r²SCAN-D4": -372.1, "LC-ωPBE-D3(BJ)": -375.7, "CCSD(T)": -385.5, "ωB97M-V in C-PCM": -369.8}, {"member": "peracetic acid, as an oxidant", "ωB97M-V": -378.6, "PBE0-D3(BJ)": -370.8, "r²SCAN-D4": -366.0, "LC-ωPBE-D3(BJ)": -380.1, "CCSD(T)": -386.1, "ωB97M-V in C-PCM": -371.2}], "agreement": {"margin": 4.0, "all methods": {"on_each_member's_sign": {"agree": 4, "disagree": 0}, "on_each_pair's_order": {"agree": 5, "disagree": 1}}, "PBE0-D3(BJ) against ωB97M-V": {"on_each_member's_sign": {"agree": 4, "disagree": 0}, "on_each_pair's_order": {"agree": 5, "disagree": 0, "too_close_to_tell": 1}, "mean_difference": 6.83, "mean_absolute_difference_as_percent_of_the_mean_size": 3.3, "mean_absolute_difference_in_changes_between_members_as_percent_of_their_mean_size": 0.6}, "r²SCAN-D4 against ωB97M-V": {"on_each_member's_sign": {"agree": 4, "disagree": 0}, "on_each_pair's_order": {"agree": 5, "disagree": 0, "too_close_to_tell": 1}, "mean_difference": 0.925, "mean_absolute_difference_as_percent_of_the_mean_size": 3.4, "mean_absolute_difference_in_changes_between_members_as_percent_of_their_mean_size": 4.8}, "LC-ωPBE-D3(BJ) against ωB97M-V": {"on_each_member's_sign": {"agree": 4, "disagree": 0}, "on_each_pair's_order": {"agree": 5, "disagree": 0, "too_close_to_tell": 1}, "mean_difference": 1.73, "mean_absolute_difference_as_percent_of_the_mean_size": 1.3, "mean_absolute_difference_in_changes_between_members_as_percent_of_their_mean_size": 1.6}, "CCSD(T) against ωB97M-V": {"on_each_member's_sign": {"agree": 4, "disagree": 0}, "on_each_pair's_order": {"agree": 5, "disagree": 0, "too_close_to_tell": 1}, "mean_difference": -2.02, "mean_absolute_difference_as_percent_of_the_mean_size": 3.3, "mean_absolute_difference_in_changes_between_members_as_percent_of_their_mean_size": 4.4}, "ωB97M-V in C-PCM against ωB97M-V": {"on_each_member's_sign": {"agree": 4, "disagree": 0}, "on_each_pair's_order": {"agree": 5, "disagree": 0, "too_close_to_tell": 1}, "mean_difference": 1.65, "mean_absolute_difference_as_percent_of_the_mean_size": 2.3, "mean_absolute_difference_in_changes_between_members_as_percent_of_their_mean_size": 3.0}}}]}